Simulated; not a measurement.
{"formula": "YPt4Ga2", "space_group": "P4_2/mnm", "property": "optical response and colour of a metal", "method": {"name": "r²SCAN", "program": "dft", "known_error": "In our tests on 21 metals, its reflectance near 633 nm missed the measured one by 4 percentage points in the median, but by 19 to 28 in copper, TiN and AuAl₂, and in an earlier test by 38 in VN."}, "notes": ["The spectrum is that of independent particles, without local fields or spin–orbit coupling. The free electrons' damping isn't calculated, but taken as 0.1 eV. The transitions between bands are smeared by 0.1 eV, and their lifetimes, which would smooth peaks and dips, are left out.", "A reflectance is a flat surface's at normal incidence, and the colour is that of its mirror reflection in daylight. They and ε are means over polarisations. The film is free-standing and has that mean ε, and the sunlight is AM1.5G. The sphere is far smaller than the wavelength, and a value for a range is a mean over photon energy.", "The lowest plasmon is taken as the first energy at which ε₁ rises through zero with an ε₂ under 2, or under 5 if that zero is sharp. The strongest peak of energy loss can lie far higher. Over 8 eV ε₁ often grazes zero, so the plasmon can be many eV wide, and another zero could have counted. Its energy hasn't been tested against measurement."], "values": {"unscreened_plasma_energy_of_free_electrons_eV": 4.43, "least_unscreened_plasma_energy_over_polarisations_eV": 3.35, "polarisation_of_plasmon_and_onset": "along c", "lowest_plasmon_eV": 14.88, "interband_onset_eV": null, "reflectance_percent": {"450 nm": 54, "550 nm": 57, "633 nm": 60, "650 nm": 59}, "permittivity_at_633_nm": {"ε1": -0.97, "ε2": 26}, "interband_ε2": {"0.5 eV": 45, "0.75 eV": 36, "1 eV": 26, "1.25 eV": 24, "1.5 eV": 22, "2 eV": 25, "3 eV": 13, "5 eV": 6.7}, "plasmonic_quality_−ε1/ε2_at_633_nm": 0.04, "colour_CIELAB": {"L*": 80, "a*": 2, "b*": 3, "C*": 3}, "sunlight_absorbed_by_an_opaque_piece_percent": 41, "daylight_through_a_10_nm_film_percent": 22, "width_of_hyperbolic_range_eV": 0.0, "absorption_of_a_small_sphere_in_water_um2_per_um3": {"400 to 700 nm": 15, "700 to 1350 nm": 4.8}, "mean_interband_ε2_from_800_to_2500_nm": 30}, "structure": {"cell": {"a": 7.805, "c": 3.932}, "sites": [["Y", "2a", 0, 0, 0], ["Pt", "8i", 0.1731, 0.5763, 0], ["Ga", "4f", 0.2751, 0.2751, 0]], "relaxed_in": "r²SCAN", "starting_structure": "a calculated one from the Alexandria database"}, "ground_state": {"method": "r²SCAN", "program": "dft", "energy_above_hull_meV_per_atom": 58, "magnetic_order": "none"}, "notes_on_the_results": {"notes": ["The free electrons' plasma energy is 4.43 eV (3.3 across c and 6.0 along c). The plasmon is given for light polarised along c, where the crystal conducts best. That polarisation's ε₁ first rises through zero at 4.65 eV, but with an ε₂ of 6.6 that is too damped to count as a plasmon. The lowest zero that is sharp, or has little loss, is the plasmon at 14.88 eV.", "For light polarised along c, the ε₂ of the transitions between bands is already over 1 at 0.3 eV, the lowest energy that is looked at, so no onset is given. A clear window, in which it stays under 1 just above the plasmon, is looked for only where the plasmon lies under 5 eV.", "At 633 nm, by axis, ε is 1.8 + 30i across c and −6.5 + 19i along c.", "The absorption of a small sphere of it in water has no strong, clear peak between 0.5 and 5 eV, but rises to 62 μm² per μm³ by 5 eV. The sphere's plasmon needs ε₁ near −3.5 and a small ε₂.", "From 1.03 eV to 1.99 eV, ε₁ is negative for one polarisation and positive for another, and that is the widest of several such stretches. But to count as hyperbolic it has to be larger in size than ε₂ in both, and no such range is 0.05 eV wide. Within that stretch it comes nearest at 1.40 eV, where ε is 11 + 22i across c and −19 + 30i along c."]}, "run_times": {"this_property": ["r²SCAN single point with independent-particle optics (14 atoms, 252 k-points, 63-point k-mesh for the optics, 233 bands, k·p interpolation between the k-points): 5.4 min on 4 vCPUs (Intel Xeon)."]}}